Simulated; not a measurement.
{"formula": "Ge2TeSe", "space_group": "Pmc2_1", "property": "infrared spectrum", "method": {"name": "r²SCAN+rVV10, from the harmonic vibrations at Γ and the Born charges, with the response to a field in r²SCAN", "program": "dft", "known_error": "In our tests of r²SCAN on 200 measured infrared and Raman lines of 41 crystals, half of the frequencies were within 1.6% and nine in ten within 7%, soft ones worst, but no intensity was compared with a measurement."}, "notes": ["By symmetry, the optical modes are 4A2, seen in Raman spectra alone; and 7A1 + 3B1 + 7B2, seen in both Raman and infrared spectra.", "Only a few kinds of bond are examined in naming a mode's motion, so it may also stretch others.", "The lines are at their harmonic, transverse frequencies. Stability away from Γ wasn't calculated. Intensities are areas, averaged over directions and for a mole of the formula as it's written. A relative one has the largest as 100, and is null where symmetry forbids the line. Brackets give the direction of the field that is absorbed. Only the main shares of the kinetic energy are given.", "The values leave out spin–orbit coupling."], "caution": "Some of these results are doubtful; see the notes after them.", "structure": {"cell": {"a": 4.072, "b": 4.213, "c": 11.829}, "sites": [["Ge", "2a", 0, 0.0604, 0], ["Ge", "2b", 0.5, 0.4622, 0.2355], ["Te", "2a", 0, 0.0589, 0.7636], ["Se", "2b", 0.5, 0.4644, 0.0196]], "relaxed_in": "r²SCAN+rVV10", "starting_structure": "a calculated one from the Alexandria database"}, "values": {"infrared_active_lines": 17, "strongest_line_cm-1": 94, "its_intensity_km_per_mol": 984, "total_intensity_km_per_mol": 3583, "highest_polar_longitudinal_frequency_cm-1": 205, "lines": [{"frequency_cm-1": 22, "symmetry": "A1 (∥ c)", "relative_intensity": 0, "raman_active": true, "kinetic_energy": "Ge 60%, Se 29%"}, {"frequency_cm-1": 30, "symmetry": "A2", "relative_intensity": null, "raman_active": true, "kinetic_energy": "Ge 44%, Se 31%, Te 25%"}, {"frequency_cm-1": 40, "symmetry": "A2", "relative_intensity": null, "raman_active": true, "kinetic_energy": "Ge 49%, Te 40%"}, {"frequency_cm-1": 43, "symmetry": "A1 (∥ c)", "relative_intensity": 0, "raman_active": true, "kinetic_energy": "Te 73%, Ge 19%"}, {"frequency_cm-1": 46, "symmetry": "B2 (∥ b)", "relative_intensity": 97, "raman_active": true, "kinetic_energy": "Ge 63%, Te 29%"}, {"frequency_cm-1": 55, "symmetry": "B1 (∥ a)", "relative_intensity": 1, "raman_active": true, "kinetic_energy": "Ge 74%, Te 19%"}, {"frequency_cm-1": 60, "symmetry": "B2 (∥ b)", "relative_intensity": 0, "raman_active": true, "kinetic_energy": "Ge 44%, Te 29%, Se 27%"}, {"frequency_cm-1": 73, "symmetry": "A1 (∥ c)", "relative_intensity": 6, "raman_active": true, "kinetic_energy": "Ge 68%, Se 17%, Te 16%"}, {"frequency_cm-1": 78, "symmetry": "B1 (∥ a)", "relative_intensity": 45, "raman_active": true, "kinetic_energy": "Te 44%, Ge 44%"}, {"frequency_cm-1": 81, "symmetry": "B2 (∥ b)", "relative_intensity": 11, "raman_active": true, "kinetic_energy": "Ge 47%, Se 38%"}, {"frequency_cm-1": 93, "symmetry": "A2", "relative_intensity": null, "raman_active": true, "kinetic_energy": "Ge 67%, Te 33%"}, {"frequency_cm-1": 94, "symmetry": "B1 (∥ a)", "relative_intensity": 100, "raman_active": true, "kinetic_energy": "Se 58%, Ge 41%", "motion": "stretches Ge–Se"}, {"frequency_cm-1": 94, "symmetry": "B2 (∥ b)", "relative_intensity": 8, "raman_active": true, "kinetic_energy": "Te 69%, Ge 27%"}, {"frequency_cm-1": 95, "symmetry": "A1 (∥ c)", "relative_intensity": 0, "raman_active": true, "kinetic_energy": "Te 41%, Ge 36%, Se 23%"}, {"frequency_cm-1": 101, "symmetry": "A2", "relative_intensity": null, "raman_active": true, "kinetic_energy": "Se 59%, Ge 40%", "motion": "stretches Ge–Se"}, {"frequency_cm-1": 123, "symmetry": "A1 (∥ c)", "relative_intensity": 54, "raman_active": true, "kinetic_energy": "Ge 77%, Te 19%"}, {"frequency_cm-1": 152, "symmetry": "B2 (∥ b)", "relative_intensity": 22, "raman_active": true, "kinetic_energy": "Se 51%, Ge 49%", "motion": "stretches Ge–Se"}, {"frequency_cm-1": 156, "symmetry": "A1 (∥ c)", "relative_intensity": 0, "raman_active": true, "kinetic_energy": "Se 48%, Ge 48%", "motion": "stretches Ge–Se"}, {"frequency_cm-1": 172, "symmetry": "B2 (∥ b)", "relative_intensity": 0, "raman_active": true, "kinetic_energy": "Ge 77%, Te 22%"}, {"frequency_cm-1": 181, "symmetry": "A1 (∥ c)", "relative_intensity": 19, "raman_active": true, "kinetic_energy": "Ge 51%, Se 48%", "motion": "stretches Ge–Se"}, {"frequency_cm-1": 205, "symmetry": "B2 (∥ b)", "relative_intensity": 0, "raman_active": true, "kinetic_energy": "Ge 51%, Se 49%", "motion": "stretches Ge–Se"}]}, "ground_state": {"method": "r²SCAN+rVV10", "program": "dft", "energy_above_hull_meV_per_atom": 66, "magnetic_order": "none"}, "notes_on_the_results": {"notes": ["The second strongest line, at 46 cm⁻¹, is 97% as strong as the strongest, so a small error could make them change places.", "The Born charges, as means over directions and each element's atoms, are 4.80 for Ge, −6.14 for Te and −3.47 for Se. A line's dipole needn't follow from the mean Born charges, since their principal values run from 2.05 to 7.79 for Ge, from −7.35 to −4.55 for Te and from −4.48 to −2.38 for Se.", "The remaining notes are on the crystal's structure and ground state.", "In r²SCAN+rVV10, a gap as narrow as this crystal's is often half the real one, or less."]}, "run_times": {"this_property": ["r²SCAN+rVV10 finite-difference Γ-point phonons with their ground state, 2 runs (8 atoms): 95 s (196 k-points) and 6.0 min (792 k-points) on 16 vCPUs (AMD EPYC).", "r²SCAN DFPT permittivity and Born charges with their ground state (8 atoms, 196 k-points, 2,166-point k-mesh for the density and further k-points of its own for the field's response): 2.2 min on 16 vCPUs (AMD EPYC).", "Together these used 2.6 vCPU-hours."]}}